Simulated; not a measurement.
{"formula": "Sr2Bi2O5", "space_group": "Pnma", "property": "relaxed structure and ground state", "method": {"name": "HSEsol", "program": "dft", "in_general": "The crystal is relaxed with density functional theory in a plane-wave PAW code, using HSEsol, a hybrid of PBEsol with a quarter of exact exchange at short range, with spin. DFT starts from a learned potential's guess (PET-MAD or PET-OMat) where that lies near the starting structure, and from the starting structure too where the guess goes far. A few collinear magnetic orders are tried wherever a moment survives, and the relaxation keeps the starting symmetry unless such an order lowers it. All this is at 0 K, for perfectly ordered crystals, without zero-point energy, spin–orbit coupling, a Hubbard U or long-range dispersion forces. Here r²SCAN relaxes each crystal first and searches its magnetic orders. HSEsol then relaxes it again on a coarser k-mesh, and its energy is corrected to the usual mesh by the change that r²SCAN shows between the two. In HSE06, where we tested it, that leaves an error of about 2 meV per atom in an insulator, and up to 20 in a metal. Where both functionals give a crystal no moments and a gap of over 0.15 eV, and r²SCAN shows that the coarser mesh displaces its structure, that is corrected in the same way.", "caveats": ["Spin–orbit coupling, which is left out, may narrow this gap. In our tests on 266 insulators with bismuth, pooled over methods from PBE and r²SCAN to hybrids and G₀W₀, it took 0.45 eV off the gap in the median, and up to 1.7.", "HSEsol keeps HSE06's screening length, which HSE06's authors chose partly by its agreement with 13 solids' measured band gaps, and this crystal may have been among them.", "It has also been described in Cmcm. This is the ordered structure in its subgroup Pnma."]}, "values": {"volume_Å3_per_atom": 18.33, "density_g_per_cm3": 6.77, "formation_energy_eV_per_atom": -2.01, "band_gap_eV": 3.16, "least_direct_gap_eV": 3.25, "magnetic_order": "none"}, "structure": {"cell": {"a": 14.23, "b": 6.112, "c": 7.589}, "sites": [["Sr", "4c", 0.0533, 0.25, 0.1234], ["Sr", "4c", 0.0656, 0.25, 0.6267], ["Bi", "4c", 0.3087, 0.25, 0.3688], ["Bi", "4c", 0.3157, 0.25, 0.884], ["O", "4c", 0.2592, 0.25, 0.6283], ["O", "8d", 0.0868, 0.5103, 0.3678], ["O", "8d", 0.093, 0.5111, 0.8816]], "relaxed_in": "HSEsol", "starting_structure": "a calculated one from the Materials Project", "before_relaxation": {"space_group": "Pnma", "cell": {"a": 14.326, "b": 6.208, "c": 7.675}, "sites": [["Sr", "4c", 0.0527, 0.25, 0.123], ["Sr", "4c", 0.0654, 0.25, 0.6266], ["Bi", "4c", 0.3068, 0.25, 0.3675], ["Bi", "4c", 0.314, 0.25, 0.884], ["O", "4c", 0.2551, 0.25, 0.6278], ["O", "8d", 0.0874, 0.5091, 0.3671], ["O", "8d", 0.0938, 0.5101, 0.882]]}}, "notes_on_the_results": {"notes": ["Relaxed Sr₂Bi₂O₅: space group Pnma, 36 atoms in the primitive cell, 18.33 Å³ per atom, 6.77 g/cm³", "Neighbours: Sr1 has 6 O (2 at 2.49, 2 at 2.50 and 2 at 2.54 Å) [distorted SrO₆ trigonal prism]. Sr2 has 7 O at 2.54 to 2.76 Å. Bi1 and Bi2 have 3 O at 2.02 to 2.10 Å [BiO₃ trigonal pyramid]. O1 has 2 Bi at 2.09 and 2.10 Å (138° apart) and 1 Sr at 2.76 Å. O2 and O3 have 1 Bi at 2.02 Å and 3 Sr at 2.49 to 2.62 Å. The shortest Sr–Bi distance is 3.48 Å, Bi–Bi 3.53 Å and Sr–Sr 3.77 Å.", "Formation energy: −2.010 eV per atom, from fcc Sr (space group Fm-3m, ferromagnetic in the lowest state that our search found in HSEsol, unlike the real metal), rhombohedral Bi (space group R-3m) and O₂ molecules.", "Magnetism: no moments.", "r²SCAN had relaxed the crystal to 18.96 Å³ per atom.", "Band gap (HSEsol): 3.16 eV, indirect, from Γ to a point near k = (0, 0.28, 0). At their nearest, the two edges' k-points lie 0.29 Å⁻¹ apart. The least direct gap is 3.25 eV, at a point near k = (0, 0.22, 0). Spin–orbit coupling, which is left out, may narrow this gap. In our tests on 266 insulators with bismuth, pooled over methods from PBE and r²SCAN to hybrids and G₀W₀, it took 0.45 eV off the gap in the median, and up to 1.7. On this structure r²SCAN's gap is 2.71 eV, and its least direct gap is 2.77 eV. Here k is in the reciprocal axes of the conventional cell."]}, "run_times": {"this_calculation": ["The learned potential PET-MAD, first guess at the structure, which DFT may not use (36 atoms): 17 s on 4 vCPUs (Intel Xeon).", "r²SCAN single point, 3 runs (36 atoms): from 14 s to 28 s (both of those: 60 k-points) on 16 vCPUs (AMD EPYC), summing to 58 s.", "r²SCAN single point (36 atoms, 8 k-points): 12 s on 4 vCPUs (AMD EPYC).", "r²SCAN relaxation (36 atoms, 18 k-points, 5 steps): 14 s on 16 vCPUs (AMD EPYC).", "HSEsol relaxation (36 atoms, 8 k-points, 7 steps): 10 min on 16 vCPUs (AMD EPYC).", "r²SCAN single point with band energies, 3 runs (36 atoms, 18 k-points): from 14 s (bands at 7 k-points) to 31 s (bands at 36 k-points) on 16 vCPUs (AMD EPYC), summing to 64 s.", "HSEsol single point with band energies (36 atoms, 18 k-points, bands at 2 k-points): 2.1 min on 32 vCPUs (AMD EPYC).", "Together these used 4.4 vCPU-hours."]}}